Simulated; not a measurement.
{"formula": "Sc2Ni3Si", "space_group": "P6_3/mmc", "property": "plasma frequency and Fermi velocity", "method": {"name": "r²SCAN", "program": "The DFT code and BoltzTraP2 26.3.1", "known_error": "In our tests on 28 metals, its plasma frequencies missed the measured ones by 13% in the median and were mostly too high, most of all in the magnets Fe and FeSn, at 1.7 and 2.6 times the measured."}, "notes": ["BoltzTraP2 interpolated the bands from 105 irreducible k-points. The sums over the Fermi surface are at 300 K, without spin–orbit coupling. The plasma frequency is Drude's, unscreened. All electrons are taken to have one mean free path λ, which isn't calculated. Correlations that make electrons heavier are left out."], "structure": {"cell": {"a": 4.967, "c": 7.649}, "sites": [["Sc", "4f", "1/3", "2/3", 0.0594], ["Ni", "6h", 0.8322, 0.6644, 0.25], ["Si", "2a", 0, 0, 0]], "relaxed_in": "r²SCAN", "starting_structure": "a calculated one from the Materials Cloud three-dimensional crystals database, as copied in the data set Massive Atomic Diversity"}, "values": {"plasma_frequency_eV": 3.06, "rms_fermi_velocity_1e5_m_per_s": 3.35, "resistivity_times_mean_free_path_1e-16_ohm_m2": 19.4, "lowest_plasma_frequency_eV": 2.41, "highest_plasma_frequency_eV": 4.05, "resistivity_times_mean_free_path_along_best_axis_1e-16_ohm_m2": 13.3, "resistivity_times_mean_free_path_along_worst_axis_1e-16_ohm_m2": 25.1}, "ground_state": {"method": "r²SCAN", "program": "dft", "energy_above_hull_meV_per_atom": 0, "magnetic_order": "none"}, "notes_on_the_results": {"notes": ["The plasma frequency is 2.41 eV in the ab plane and 4.05 along c, with a root mean square of 3.06.", "The resistivity times λ is 25.1 × 10⁻¹⁶ Ω m² in the ab plane and 13.3 along c, with a harmonic mean of 19.4."]}, "run_times": {"this_property": ["r²SCAN single point with band energies (12 atoms, 320 k-points, bands at 56 k-points): 17 s on 4 vCPUs (AMD EPYC).", "r²SCAN single point with band energies, 2 runs (12 atoms, 320 k-points): 9 s (bands at 105 k-points) and 14 s (bands at 320 k-points) on 16 vCPUs.", "BoltzTraP2, band interpolation and Boltzmann transport, 2 runs (12 atoms, 7 bands): 4 s (56 irreducible k-points) and 4 s (105 irreducible k-points) on 4 vCPUs (AMD EPYC).", "Together these used 7.8 vCPU-minutes."]}}